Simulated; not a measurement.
{"formula": "Ca3Se2S", "space_group": "Immm", "property": "Bader charges", "method": {"name": "r²SCAN+rVV10, with Bader's analysis of the density", "program": "our DFT code", "known_error": "In our tests on over 100 crystals, our DFT code's and VASP's mean charges of an element differed by 0.01 e in the median, and by about 0.3 e at most, in perchlorates, where our DFT code's match a calculation with all the electrons."}, "notes": ["A Bader charge is not an oxidation state: in a salt it's usually smaller, and in an alloy it also counts how the atoms share the space.", "Our own script averages the atoms' charges, and gives any maximum of the density on a bond between two like atoms of a non-metal or metalloid to those atoms.", "The remaining notes are on the crystal's structure and ground state.", "The gap in r²SCAN+rVV10 is typically 20 to 30% too narrow, by our tests."], "values": {"mean_charges_e": {"Ca": 1.5, "Se": -1.49, "S": -1.53}, "mean_basin_volumes_Å3": {"Ca": 13.6, "Se": 37.0, "S": 34.0}}, "structure": {"cell": {"a": 4.118, "b": 5.836, "c": 12.373}, "sites": [["Ca", "2a", 0, 0, 0], ["Ca", "4i", 0, 0, 0.3394], ["Se", "4j", 0.5, 0, 0.1677], ["S", "2d", 0.5, 0, 0.5]], "relaxed_in": "r²SCAN+rVV10", "starting_structure": "a calculated one from the Alexandria database"}, "ground_state": {"method": "r²SCAN+rVV10", "program": "our DFT code", "energy_above_hull_meV_per_atom": 8, "magnetic_order": "none"}, "run_times": {"this_property": ["Our DFT code, r²SCAN+rVV10 single point with Bader charges (6 atoms, 243 k-points): 15 s on 4 vCPUs (AMD EPYC)."]}}